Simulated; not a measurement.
{"material": "amorphous Ge₅₀Te₃₉Se₁₁", "family": "selector and phase-change alloys", "design": {"base": "Ge", "second": "Se", "second_percent": 11, "third": "Te", "third_percent": 39, "fourth": null, "fourth_percent": 0}, "nominal_atomic_percent": {"Ge": 50.0, "Se": 11.0, "Te": 39.0}, "method": "One cell of this glass, which learned potentials quenched from the melt and DFT then relaxed. One cell's values scatter about the glass's. The melts were cooled under a load, which was chosen to bring six trial glasses near their measured densities. So fast a quench leaves more disorder than a real glass has, and the composition may really crystallise or unmix. VASP then calculated the cells in r²SCAN+rVV10 at one k-point, without spin. A cell counts as relaxed if no force is over 0.15 eV/Å. A learned potential proposes how the ions follow a strain or a field, and directions in which it slides are pinned. That can leave one cell's modulus a fifth too high. The moduli are Voigt's averages, an upper bound. Neighbours are counted within 0.4 Å of the sum of their covalent radii but not across four-membered rings, and their means are over the atoms. The mean bond length averages each kind of bond's median. The formation energy is from the elements' crystals and molecules, whose runs had their own cutoff and k-meshes, with no correction. The electrons' responses are plain r²SCAN's. The spectrum is of independent electrons on a finer mesh, with the empty bands raised by HSE06's shift. Tauc's line is fitted where α is 100,000 to 400,000 per cm. The index is at 1550 nm, from that spectrum alone. The index leaves out the defects' absorption, below the Tauc gap or under 0.25 eV in r²SCAN. A nearly gapless cell's index can be a fifth from the others'.", "check_against_measurements": {"summary": "Against measurements on chalcogenide films and glasses, this method's mean error, and its root-mean-square error in a change, were: density 3% low and 4% (32 cases, and 1 with no value); Young's modulus 14% low and 20% (32 cases); index 7% high and 11% (18 cases); dielectric constant κ 4% high and 24% (8 cases, and 2 with no value); Tauc gap 22% low and 29% (27 cases). Over amorphous materials of all sorts, they were 1% high and 2% for 50 bond lengths, and 1% high and 13% for 53 coordination numbers. Between like materials the Tauc gap did no better than predicting no change. There were too few cases to judge dielectric constant κ. No formation energy or thermal conductivity was compared.", "properties": {"density": {"bar": "met", "least_change_taken_as_resolved": "10%"}, "Young's modulus": {"bar": "missed, with an error in a change of 20%, against a bar of 13% and 44% for predicting no change", "least_change_taken_as_resolved": "22%"}, "refractive index": {"bar": "missed, with an error in a change of 11%, against a bar of 3.5% and 22% for predicting no change", "least_change_taken_as_resolved": "13%"}, "mean bond length": {"bar": "missed, with an error in a change of 2.7% among films, against a bar of 2% and 22% for predicting no change", "least_change_taken_as_resolved": "4%"}, "mean coordination number": {"bar": "missed, with an error in a change of 13% (15% among films), against a bar of 10% and 69% for predicting no change", "least_change_taken_as_resolved": "17%"}}, "failed": {"Tauc gap, between like materials": "an error in a change of 29%, against a bar of 9% and 24% for predicting no change"}}, "atoms_in_the_cell": {"Ge": 50, "Se": 11, "Te": 39}, "density_g_per_cm3": 5.382, "youngs_modulus_gpa": 33.421, "mean_coordination": 3.02, "mean_bond_length_angstrom": 2.635, "formation_energy_ev_per_atom": 0.028, "bulk_modulus_gpa": 25.479, "shear_modulus_gpa": 13.041, "failures": [], "structure_from_the_learned_potential": {"cubic_cell_side_angstrom": 14.278, "positions_angstrom": {"Ge": [[12.633, 12.808, 6.977], [8.371, 10.269, 0.412], [12.692, 9.076, 7.435], [12.362, 12.626, 9.469], [9.196, 6.874, 12.685], [7.716, 6.951, 2.321], [5.961, 2.101, 1.742], [9.225, 0.027, 1.059], [8.508, 12.863, 7.138], [3.104, 4.054, 13.791], [6.578, 14.006, 12.579], [4.755, 3.687, 10.081], [4.856, 6.064, 10.794], [11.679, 0.736, 12.36], [2.049, 11.545, 2.418], [2.963, 1.601, 9.725], [8.955, 2.408, 4.326], [10.284, 11.157, 9.683], [1.201, 4.506, 10.342], [3.064, 3.488, 3.664], [7.862, 6.337, 6.102], [2.402, 13.323, 6.558], [9.416, 4.435, 12.662], [4.723, 3.888, 5.542], [13.38, 3.176, 3.71], [4.811, 12.232, 9.11], [0.817, 4.473, 0.709], [0.338, 12.105, 5.586], [11.776, 5.091, 2.878], [7.407, 6.303, 8.625], [6.532, 5.67, 0.45], [0.837, 2.344, 7.188], [11.623, 7.064, 4.429], [9.448, 13.197, 4.027], [4.479, 8.601, 0.537], [11.747, 0.764, 6.393], [6.594, 12.602, 5.575], [7.7, 3.452, 0.017], [1.764, 11.907, 10.553], [12.928, 5.713, 0.648], [4.364, 9.417, 4.67], [10.605, 8.072, 11.052], [7.788, 2.176, 9.821], [0.066, 9.627, 5.619], [0.934, 10.287, 13.635], [11.406, 2.27, 0.163], [6.498, 10.298, 9.427], [4.273, 10.753, 13.614], [13.594, 11.448, 11.419], [12.985, 7.34, 10.914]], "Se": [[11.703, 0.614, 9.945], [13.179, 5.106, 10.112], [1.009, 0.348, 8.494], [11.851, 4.375, 13.187], [2.688, 11.268, 8.314], [4.273, 5.528, 1.184], [6.462, 3.812, 8.336], [1.33, 2.411, 11.423], [2.737, 9.936, 11.84], [2.091, 4.202, 8.085], [8.211, 12.414, 9.522]], "Te": [[14.063, 12.685, 3.072], [9.816, 3.901, 10.174], [10.224, 11.85, 1.845], [9.255, 8.184, 4.804], [3.783, 13.672, 11.197], [6.392, 9.543, 2.209], [1.09, 5.237, 3.271], [10.712, 10.428, 12.183], [5.362, 14.197, 7.471], [6.545, 11.185, 12.423], [3.826, 12.069, 4.21], [13.496, 13.397, 13.216], [9.235, 1.093, 7.139], [13.968, 2.099, 1.147], [2.247, 8.235, 5.837], [10.526, 11.482, 6.016], [12.675, 6.531, 6.725], [9.856, 7.878, 0.744], [5.802, 6.143, 4.506], [2.424, 6.341, 11.802], [9.298, 4.386, 2.298], [13.437, 7.916, 13.458], [2.669, 12.729, 0.157], [6.564, 7.372, 12.616], [0.226, 8.784, 9.395], [4.952, 7.502, 8.647], [12.886, 9.126, 3.449], [2.091, 8.985, 1.732], [6.21, 1.905, 4.45], [3.286, 1.848, 1.582], [9.379, 13.697, 12.734], [6.134, 2.672, 12.145], [6.352, 10.097, 6.558], [12.66, 3.13, 7.005], [6.473, 13.815, 1.091], [9.58, 4.366, 6.059], [9.517, 8.723, 8.789], [11.655, 0.633, 3.801], [1.68, 1.513, 4.877]]}}, "structure_relaxed_by_dft": {"cubic_cell_side_angstrom": 14.299, "positions_angstrom": {"Ge": [[12.7, 12.788, 6.984], [8.342, 10.215, 0.382], [12.841, 9.172, 7.715], [12.321, 12.582, 9.465], [9.369, 6.923, 12.647], [7.842, 6.908, 2.262], [5.956, 2.188, 1.782], [9.05, 0.107, 0.959], [8.507, 12.866, 7.071], [3.1, 4.057, 13.81], [6.314, 0.047, 12.359], [4.631, 3.704, 9.975], [4.812, 6.049, 10.831], [11.84, 0.63, 12.376], [1.986, 11.482, 2.417], [2.897, 1.613, 9.91], [8.908, 2.296, 4.569], [10.185, 11.185, 9.668], [1.196, 4.592, 10.429], [3.06, 3.385, 3.76], [7.732, 6.382, 6.143], [2.528, 13.315, 6.527], [9.587, 4.486, 12.711], [4.757, 3.81, 5.611], [13.452, 3.167, 3.793], [4.772, 12.5, 9.34], [0.83, 4.447, 0.784], [0.399, 12.112, 5.598], [11.856, 5.109, 2.928], [7.36, 6.39, 8.709], [6.654, 5.616, 0.368], [0.934, 2.361, 7.179], [11.585, 7.106, 4.464], [9.49, 13.231, 4.0], [4.506, 8.509, 0.423], [11.825, 0.773, 6.397], [6.405, 12.774, 5.684], [7.993, 3.438, 0.136], [1.375, 10.946, 10.009], [12.96, 5.68, 0.669], [4.37, 9.54, 4.589], [10.784, 8.168, 11.029], [7.752, 2.261, 9.986], [14.246, 9.661, 5.659], [1.009, 10.16, 13.657], [11.562, 2.147, 0.157], [6.431, 10.545, 9.646], [4.265, 10.738, 13.553], [13.336, 11.223, 11.393], [13.296, 7.662, 10.816]], "Se": [[11.769, 0.561, 9.956], [13.249, 5.323, 10.138], [1.111, 0.408, 8.546], [12.009, 4.246, 13.214], [3.01, 11.293, 8.137], [4.426, 5.54, 1.16], [6.467, 3.807, 8.351], [1.233, 2.5, 11.547], [2.796, 9.759, 11.799], [2.193, 4.229, 8.187], [8.169, 12.518, 9.507]], "Te": [[14.035, 12.683, 3.076], [9.821, 3.976, 10.189], [10.118, 11.894, 1.76], [9.098, 8.117, 4.56], [3.612, 13.771, 11.387], [6.349, 9.434, 2.205], [1.127, 5.211, 3.345], [10.62, 10.553, 12.227], [5.396, 0.14, 7.711], [6.532, 11.352, 12.402], [3.848, 12.184, 4.084], [13.735, 13.277, 12.978], [9.323, 1.063, 7.251], [14.075, 2.018, 1.219], [2.222, 8.361, 5.997], [10.577, 11.473, 5.976], [12.35, 6.649, 6.898], [9.96, 7.908, 0.753], [5.757, 6.044, 4.441], [2.43, 6.346, 12.014], [9.358, 4.408, 2.464], [13.405, 7.907, 13.535], [2.591, 12.628, 0.153], [6.713, 7.429, 12.619], [0.931, 8.438, 8.905], [4.895, 7.555, 8.71], [12.894, 9.13, 3.459], [2.125, 8.899, 1.697], [6.162, 1.732, 4.517], [3.291, 1.819, 1.635], [9.388, 13.991, 12.634], [6.097, 2.925, 12.247], [6.217, 10.206, 6.498], [12.747, 3.151, 6.984], [6.317, 13.933, 0.851], [9.419, 4.371, 6.233], [9.372, 8.783, 8.887], [11.64, 0.695, 3.773], [1.637, 1.397, 4.825]]}}, "run_times": ["melt and quench on a learned NEP in LAMMPS, and an anneal on PET-MAD-S 1.6, 6 runs (100 atoms): 1,053 to 1,676 s each on 4 vCPUs (AMD EPYC).", "r²SCAN+rVV10 relaxation in VASP, 6 runs (100 atoms): 690 to 1,292 s each on 16 vCPUs (AMD EPYC, Intel Xeon).", "r²SCAN response to a field in VASP, 2 runs (100 atoms): 3,138 to 3,631 s each on 16 vCPUs (AMD EPYC).", "r²SCAN+rVV10 force constants in VASP, 2 runs (100 atoms): 710 to 939 s each on 16 vCPUs (AMD EPYC, Intel Xeon).", "r²SCAN+rVV10 elastic constants in VASP, 6 runs (100 atoms): 704 to 1,233 s each on 16 vCPUs (AMD EPYC).", "HSE06 levels in VASP, 4 runs (100 atoms): 142 to 387 s each on 16 vCPUs (AMD EPYC).", "r²SCAN optical spectrum in VASP, 4 runs (100 atoms): 293 to 821 s each on 16 vCPUs (AMD EPYC).", "r²SCAN response to a field in VASP, with no result, 2 runs: 50 to 97 s each on 16 vCPUs (AMD EPYC, Intel Xeon)."]}